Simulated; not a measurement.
{"formula": "C2H12N6O6S2Zn", "space_group": "Fdd2", "property": "effective masses", "method": {"name": "r²SCAN+rVV10 without spin–orbit coupling or phonons, as the bare bands' conductivity masses, averaged over each edge's carriers at 300 K", "program": "The DFT code and BoltzTraP2 26.3.1", "known_error": "We have no test on bands as narrow as its holes', whose masses depend strongly on the functional, and whose real carriers often hop as small polarons, while in our tests the electrons' masses of 12 semiconductors were 8% off HSE06's."}, "notes": ["A carrier's mass is the harmonic mean over directions.", "The distance to the next band is the least at one k-point, among the states within 0.1 eV of the edge.", "A density-of-states mass gives the effective density of states at 300 K, and can lie under the conductivity mass where a band isn't parabolic.", "Coordinates of k are in the reciprocal axes of the conventional cell.", "The remaining notes are on the crystal's structure and ground state.", "The gap in r²SCAN+rVV10 is typically 20 to 30% too narrow, by our tests."], "values": {"electron_mass_mₑ": 1.6, "electron_masses_by_direction_mₑ": {"along b": 1.2, "along c": 1.5, "along a": 2.6}, "electron_density_of_states_mass_mₑ": 1.5, "effective_density_of_conduction_states_at_300_K_per_cm3": 4.8e+19, "conduction_bottom_at": "Γ", "distance_to_the_next_conduction_band_eV": 0.04, "hole_mass_mₑ": 16, "hole_masses_by_direction_mₑ": {"along c": 12, "along b": 17, "along a": 21}, "hole_density_of_states_mass_mₑ": 13, "effective_density_of_valence_states_at_300_K_per_cm3": 1.1e+21, "valence_top_at": "near k = (0, 0.39, 0)", "distance_to_the_next_valence_band_eV": 0.0}, "structure": {"cell": {"a": 11.853, "b": 14.313, "c": 14.194}, "sites": [["Zn", "8a", 0, 0, 0.0019], ["C", "16b", 0.118, 0.1147, 0.5629], ["O", "16b", 0.0379, 0.0932, 0.0964], ["O", "16b", 0.0998, 0.2247, 0.0009], ["O", "16b", 0.1195, 0.2272, 0.1717], ["N", "16b", 0.0405, 0.1144, 0.6307], ["N", "16b", 0.0554, 0.2966, 0.8103], ["N", "16b", 0.1195, 0.1822, 0.4987], ["H", "16b", 0.0156, 0.3325, 0.1366], ["H", "16b", -0.0013, 0.2928, 0.7569], ["H", "16b", 0.0511, 0.0695, 0.6851], ["H", "16b", 0.0608, 0.2444, 0.858], ["H", "16b", 0.0531, 0.227, 0.4962], ["H", "16b", 0.076, 0.4277, 0.6938], ["S", "16b", 0.115, 0.4142, 0.332]], "relaxed_in": "r²SCAN+rVV10", "starting_structure": "a measured one from the Crystallography Open Database"}, "ground_state": {"method": "r²SCAN+rVV10", "program": "dft", "energy_above_hull_meV_per_atom": 83, "magnetic_order": "none"}, "notes_on_the_results": {"notes": ["The valence band comes within 0.02 eV of its top at Γ too."]}, "run_times": {"this_property": ["r²SCAN+rVV10 single point with band energies, 6 runs (58 atoms, 16 k-points): from 12 s (bands at 1 k-point) to 3.3 min (bands at 320 k-points) on 16 vCPUs (AMD EPYC), summing to 7.9 min.", "BoltzTraP2, band interpolation and Boltzmann transport (58 atoms, 9 bands, 137 irreducible k-points): 4 s on 4 vCPUs (Intel Xeon).", "Together these used 2.1 vCPU-hours."]}}